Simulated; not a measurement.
{"step": "CH3CO* → CH3C* + O*", "face": "η₂-CuAl(001)", "about": "Part of a network of reactions for the thermal atomic layer deposition of CuAl on itself. The slab was cut from the crystal at rev-vdW-DF2's lattice (a = 12.064, b = 4.085, c = 6.914 Å), and is 11.3 Å thick, with its lowest 70% of atoms held and Al and Cu outermost. That cell is monoclinic, with β = 124.9°. In rev-vdW-DF2 it had the lowest surface energy of 43 endings of 6 low-index faces that aren't polar, each in its smallest cell, at chemical potentials midway between those of the film's equilibria with its two neighbouring solids. In rev-vdW-DF2's tests of this slab with Cl, CO and an adatom, a finer k-mesh than the energies' moved an energy of adsorption by up to 0.02 eV (1.6%), a wider cell (where the site was the same) by 0.01 eV (1.1%), and more held layers by 0.05 eV (3.6%), where the percentages are of those energies' mean size. The film is taken to be this form of the crystal, though it may grow in another, or be amorphous.", "method": "Plane-wave PAW DFT in our DFT code. rev-vdW-DF2 made the structures and vibrations, from starts that learned potentials proposed, and r²SCAN+rVV10, optB88-vdW and RPBE are single points on those structures. optB88-vdW is close kin to rev-vdW-DF2, so their agreement shows little, and RPBE has no dispersion, so it binds large fragments too weakly. A star marks what is adsorbed. Each fragment is alone in its cell on a clean face, where a film that grows is crowded and rough. Energies are electronic, with no zero-point energy unless they say so. The slab is Al60Cu55, with its lowest 80 atoms held, in a cell of 1.23 nm² by 27.5 Å, with a dipole correction. Its k-mesh is 2×2 shifted for structures and 3×3 shifted for energies, which are extrapolated from a Gaussian smearing of 0.2 eV. Each energy had a search for lower electronic states. rev-vdW-DF2's also tested for a magnet, and the other methods have spin only where it found one. Wavenumbers are with the slab held still, so by the reduced mass the stretch of a bond to one of its atoms is too low, by up to about half where that atom is much the lighter. Reactants and products are each at their lowest found, and apart, from runs that aren't among those timed here. Atoms count as bonded within 1.22 times the sum of their covalent radii plus 0.1 Å, and hollows of different stacking aren't told apart.", "search": "The learned potential PET-MAD began 18 scans and 40 guesses with the bonds half made, and refined the lowest, which it also tried at 24 other places. Another learned potential climbed from 32 copies of the lowest tops. DFT tried 1 of the lowest paths, and a lower one may exist. Moves between sites and conformers are taken to be faster than the step. One calculator jumped between all these structures, which is the likely cause of any warning on its trajectory's energy.", "known_errors": ["Against 15 barriers of small molecules on Ru, Rh, Ir and NiAl, derived from measurements (three are those of functionals that match molecular beams, one of them RPBE), the mean absolute error was 0.41 eV (46% of the mean size) in rev-vdW-DF2, 0.50 (55%) in r²SCAN+rVV10, 0.35 (39%) in optB88-vdW and 0.16 (18%) in RPBE. On average rev-vdW-DF2 put the 7 from the gas 0.56 eV (77%) too low, the 5 splittings on the surface 0.29 eV (31%) too low and the 3 recombinations 0.28 eV (22%) too high. In rev-vdW-DF2, 29 differences between them of over 0.2 eV (0.87 on average) were 58% off, and 86% had the right sign. So rev-vdW-DF2 missed our pass mark (0.2 eV and 25%, with differences under 50% off and 85% right in sign). RPBE met it. Trends between faces are barely tested. No measured case had a halogen, a precursor or a large ligand, or was on Mo or a silicide.", "A random 162 steps were searched again on PET-MAD alone, about three times as hard and from another seed. In rev-vdW-DF2 its top was over 0.1 eV lower (about 14% of a typical barrier) in 24, and that much higher in 11. Only 10 of the lower ones were converged saddles that lead to the products, and those were at most 0.5 eV lower.", "As a test of the program alone, VASP made r²SCAN+rVV10 single points on the same structures for 1099 steps of smaller fragments without spin. Its barriers differed from our DFT code's by a mean 0.004 eV (0.6% of their mean size), and by at most 0.03."], "outcome": "The top is a saddle that was converged on DFT's forces, with a negative curvature along its mode. DFT relaxations from its two sides gave the structures before and after it. Those could stop at 0.05 eV/Å, so either may be a shelf and no true minimum.", "top_above_the_reactants_eV": {"rev-vdW-DF2": 0.78, "r²SCAN+rVV10": 0.87, "optB88-vdW": 0.69, "RPBE": 0.98, "range": "0.29 eV, 35% of their mean size (0.18 eV without RPBE)"}, "reaction_energy_eV": {"rev-vdW-DF2": -0.41, "r²SCAN+rVV10": -0.36, "optB88-vdW": -0.53, "RPBE": -0.27, "range": "0.26 eV, 66% of their mean size (0.17 eV without RPBE)", "signs": "agree"}, "rates": {"about": "By transition-state theory, at kT/h over the highest in free energy of the top and the two sides, with no tunnelling, diffusion or count of equivalent paths. Where two fragments meet, a constant is per site, and is to be multiplied by both coverages. The adsorbate's atoms vibrate harmonically on a rigid slab, with imaginary modes and those under 50 cm⁻¹ raised to that, which understates the entropy of what is loosely bound.", "°C": [200, 300, 400], "forward": {"rev-vdW-DF2_zero_point_change_to_the_top_eV": -0.06, "rev-vdW-DF2_prefactor_over_the_top_at_300_°C_per_s": "1.3e+12", "log10_rate_constant_per_s": {"rev-vdW-DF2": [4.4, 5.7, 6.7], "r²SCAN+rVV10": [3.4, 4.9, 6.0], "optB88-vdW": [5.3, 6.5, 7.4], "RPBE": [2.3, 4.0, 5.2], "range": [3.0, 2.5, 2.2], "range_without_RPBE": [1.9, 1.6, 1.4]}}, "backward": {"rev-vdW-DF2_zero_point_change_to_the_top_eV": -0.02, "rev-vdW-DF2_prefactor_over_the_top_at_300_°C_per_s": "1.5e+12", "log10_rate_constant_per_s": {"rev-vdW-DF2": [-0.3, 1.9, 3.4], "r²SCAN+rVV10": [-0.7, 1.6, 3.2], "optB88-vdW": [-0.6, 1.6, 3.2], "RPBE": [-0.9, 1.4, 3.0], "range": [0.6, 0.5, 0.4], "range_without_RPBE": [0.4, 0.3, 0.2]}}}, "in_rev-vdW-DF2": {"apart": {"CH3CO*": "C to 1 Al; O to 1 Al", "CH3C*": "C to 2 Al and 2 Cu", "O*": "O to 2 Al"}, "along_the_path": {"before": {"eV_against_the_top_on_the_structures_mesh": -0.52, "parting_C5–O6_Å": 1.51, "bonded": "C to 2 Al and 1 Cu; O to 2 Al"}, "top": {"eV_against_the_top_on_the_structures_mesh": 0.0, "parting_C5–O6_Å": 2.29, "bonded": "C to 1 Al and 1 Cu; O to 2 Al"}, "after": {"eV_against_the_top_on_the_structures_mesh": -1.25, "parting_C5–O6_Å": 4.21, "bonded": "C to 2 Al and 2 Cu; O to 2 Al"}}, "at_the_top": {"bonds_to_the_slab_Å": {"C5–Cu(s)": [1.93], "C5–Al(s)": [1.96], "O6–Al(s)": [1.8, 1.8]}, "own_bonds_Å": {"C1–H2": 1.11, "C1–H3": 1.1, "C1–H4": 1.1, "C1–C5": 1.48}, "bader_charge_e": -2.25, "bader_charges_e": {"C1": 0.05, "H2": 0.03, "H3": 0.03, "H4": 0.01, "C5": -0.84, "O6": -1.52}, "work_function_eV": {"clean": 4.09, "with_it": 4.07}, "d_band_centre_of_the_bonded_atoms_when_clean_eV": -3.45, "largest_move_of_a_slab_atom_Å": 0.62, "wavenumbers_cm-1": "218i 128 148 205 249 351 440 459 542 869 1008 1119 1315 1375 1425 2895 2948 2975", "structure_Å": "C1 0.00 0.00 2.86; H2 0.24 -1.03 3.20; H3 0.69 0.68 3.39; H4 -1.03 0.21 3.18; C5 0.20 0.01 1.39; O6 -0.16 2.27 1.23; Cu(s) -0.96 -0.64 -0.02; Al(s) 1.67 -0.35 0.15; Al(s) 1.10 3.06 0.21; Al(s) -1.61 1.77 0.28"}}, "run_times": ["a search for a fragment's poses with the learned potential PET-MAD (121 atoms): 581 s on 16 vCPUs (Intel Xeon).", "a search for a step's saddles with the learned potential PET-MAD (121 atoms): 2,165 s on 16 vCPUs (Intel Xeon).", "rev-vdW-DF2 search for a saddle and its ends in our DFT code, with the learned potential PET-MAD choosing the steps (121 atoms): 1,548 s on 16 vCPUs (Intel Xeon).", "rev-vdW-DF2 relaxation of a slab in our DFT code (115 atoms): 109 s on 16 vCPUs (Intel Xeon).", "rev-vdW-DF2 single point on a slab in our DFT code, with a search for lower electronic states, 3 runs (115 to 121 atoms): 61 to 696 s each on 16 vCPUs (AMD EPYC, Intel Xeon).", "r²SCAN+rVV10 single point on a slab in our DFT code, with a search for lower electronic states, 2 runs (115 to 121 atoms): 171 to 214 s each on 16 vCPUs (AMD EPYC).", "optB88-vdW single point on a slab in our DFT code, with a search for lower electronic states, 2 runs (115 to 121 atoms): 87 to 266 s each on 16 vCPUs (Intel Xeon).", "RPBE single point on a slab in our DFT code, with a search for lower electronic states, 2 runs (115 to 121 atoms): 43 to 144 s each on 16 vCPUs (AMD EPYC, Intel Xeon).", "searches for saddles and their ends with a learned potential, and not DFT (121 atoms): 15 s on one shared H100.", "rev-vdW-DF2 force constants of an adsorbate by finite differences in our DFT code (121 atoms): 1,437 s on 16 vCPUs (AMD EPYC)."]}